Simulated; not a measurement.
{"formula": "La2Cu2Al", "space_group": "C2/c", "property": "electric field gradients and quadrupole couplings", "method": {"name": "r²SCAN", "program": "dft", "known_error": "In our tests on 74 crystals, 83 quadrupole couplings of various elements lay typically 10% from the measured ones, and within 25% four times in five, though small ones can be far off."}, "notes": ["The gradients are for atoms at rest. Vzz is the tensor's principal value of largest size. A coupling is the size of eQVzz/h, for the isotope's tabulated quadrupole moment Q (Stone, IAEA, INDC(NDS)-0833, 2021)."], "caution": "Some of these results are doubtful; see the notes after them.", "structure": {"cell": {"a": 9.94, "b": 5.732, "c": 8.211, "beta": 105.33}, "sites": [["La", "8f", 0.1476, 0.1557, 0.1508], ["Cu", "8f", 0.1365, 0.3627, 0.4975], ["Al", "4e", 0, 0.6449, 0.25]], "relaxed_in": "r²SCAN", "starting_structure": "a calculated one from the Alexandria database"}, "values": {"sites": {"La": {"Vzz_1e21_V_per_m2": 8.92, "asymmetry": 0.81, "isotope": "139La", "quadrupole_coupling_size_MHz": 44.4, "highest_NQR_line_MHz": 8.85}, "Cu": {"Vzz_1e21_V_per_m2": 6.88, "asymmetry": 0.24, "Vzz_axis": "at 89° to its shortest bond (to Cu)", "isotope": "63Cu", "quadrupole_coupling_size_MHz": 36.6, "highest_NQR_line_MHz": 18.5}, "Al": {"Vzz_1e21_V_per_m2": 0.53, "asymmetry": 0.33, "isotope": "27Al", "quadrupole_coupling_size_MHz": 1.87, "highest_NQR_line_MHz": 0.551}}}, "ground_state": {"method": "r²SCAN", "program": "dft", "energy_above_hull_meV_per_atom": 17, "magnetic_order": "none"}, "notes_on_the_results": {"notes": ["By Löwdin's projections, Cu's d orbitals hold 9.70 electrons, and dxy + dx²−y² − (dxz + dyz)/2 − dz² is +0.02, with z along the axis of Vzz. These counts move charge from anions to cations, so they compare only between sites with like neighbours, and to about 0.03 electron. A positive imbalance makes Vzz more positive, but uneven p orbitals, which aren't counted, often outweigh it.", "At La and Al, a coarser mesh of k-points may change the gradient by up to a quarter, or by 0.04 × 10²¹ V/m² where it is small.", "Where the asymmetry is near 1, Vzz's sign and axis say little.", "The remaining notes are on the crystal's structure and ground state.", "Another structure of this formula, one from Alexandria in space group Immm, lies 7 meV per atom below the crystal."]}, "run_times": {"this_property": ["r²SCAN single point with electric field gradients, 2 runs (10 atoms): 20 s (810 k-points) and 45 s (1,764 k-points) on 16 vCPUs (AMD EPYC).", "r²SCAN single point (10 atoms, 405 k-points): 19 s on 16 vCPUs (AMD EPYC).", "Together these used 22 vCPU-minutes."]}}